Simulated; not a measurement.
{"formula": "ZnO", "space_group": "P6_3mc", "property": "point defect", "of": {"defect": "Fe on Zn's site"}, "method": {"name": "r²SCAN supercell at one k-point, searched from several starting structures in PBEsol, corrected for its size, and set against HSE06's band edges", "program": "VASP 6.6.1, with our DFT code for the band edges and the permittivity, and pydefect 0.10.1 for the correction", "known_error": "Twenty-nine levels of Ti to Cu, nearly all in tetrahedral semiconductors, were 0.2 eV from measured ones on average, but both in gaps of over 3.5 eV were 0.8 too high; formation energies were 0.5 eV off for Schottky and Frenkel pairs, nearly all in halides, and a like calculation of neutral oxygen vacancies was 0.8 eV off. This method failed a later check on 3d metals on a host atom's site, though it would have passed without the cases in Ge. It missed 8 of 35 measured levels, and we allowed at most a fifth. With each missed one put at a band edge, it was off by 19% of the gap on average, and a guess of mid-gap by 23%. That leaves out 10 more, which it hadn't been run for. Of the 19 in hosts other than Ge it missed 1, and was off by 10%, against that guess's 24%."}, "notes": ["Charges from +2 to −2 were calculated, in a supercell of 72 atoms whose images lie 9.7 Å apart. There, at one mean-value k-point, away from Γ, VASP relaxed 26 defect structures with PBEsol, and then, with r²SCAN, the best at each charge that the defect held. A relaxation stops, often at its first step in the second functional, once it is predicted to gain under 4 meV more in the first or 8 meV in the second, and that gain is counted. One that runs out of steps may have up to 50 meV left. The size correction (after Kumagai and Oba) uses a static permittivity of 8.8 to 9.7 by axis.", "Where Fe has a partly filled d or f shell, its levels are less sure, since r²SCAN misplaces such a shell.", "An electron that might trap itself beside it wasn't sought. Only the nearest neighbours are listed, so longer bonds may be left out.", "The remaining notes are on the crystal's structure and ground state.", "The gap of an oxide of Zn, Cd, In or tetravalent Sn in r²SCAN is often half the real one."], "caution": "Some of these results are doubtful; see the notes after them.", "structure": {"cell": {"a": 3.235, "c": 5.212}, "sites": [["Zn", "2b", "1/3", "2/3", 0], ["O", "2b", "1/3", "2/3", 0.3795]], "relaxed_in": "r²SCAN", "starting_structure": "a measured one from the Crystallography Open Database"}, "values": {"stable_charges": null, "transition_levels": null, "formation_energy_with_fermi_level_at_valence_band_top_eV": null, "formation_energy_with_fermi_level_in_mid_gap_eV": null}, "ground_state": {"method": "r²SCAN", "program": "our DFT code", "energy_above_hull_meV_per_atom": 0, "magnetic_order": "none"}, "notes_on_the_results": {"notes": ["The band edges are HSE06's, by our DFT code, 2.5 eV apart. Aligned by the mean electrostatic potential, HSE06's valence-band top lies 0.92 eV below r²SCAN's, and its conduction-band bottom 0.38 eV above r²SCAN's, whose gap is 1.23 eV with the supercell's settings. Unless it is said below, a deep level stays put while those edges move, so its depth changes by that edge's shift.", "The defect's levels aren't settled, since at a charge of 0 a run didn't finish or didn't settle.", "The study goes on without counting those runs of the defect, so none of the numbers below is settled. That leaves no calculated state at a charge of 0, though one there may be stable. It may lie far lower, so any formation energy below may be far too high, and any charge beyond those that were calculated is a guess. As the Fermi level rises through the gap, the defect's charge goes from +1 to 0. (+1/0) isn't settled: at a charge of 0, a state that holds its electron may be missing. It isn't known whether the defect can turn negative.", "At a charge of +1, with five unpaired electrons and 84% of the atoms' spin on one Fe, it has 4 O at 1.90 Å, where Zn had 4 O at 1.97 Å.", "Formation energy, not settled: −0.82 eV with the Fermi level in mid-gap (−2.09 eV at the valence-band top and 0.41 eV or less at the conduction-band bottom), under the conditions of growth that favour the defect most, with chemical potentials, counted from the elements at 0 K, of 0.00 eV for Fe and −0.40 eV for Zn, in equilibrium with elemental Fe and solid Fe₃O₄ from the Materials Project. Where the energy is below zero, the defect would form until it had moved the Fermi level."]}, "run_times": {"this_property": ["Our DFT code, r²SCAN single point (4 atoms, 245 k-points): 4 s on 4 vCPUs (Intel Xeon Platinum 8488C).", "Our DFT code, HSE06 single point with band energies (4 atoms, 405 k-points, bands at 1 k-point): 16 s on 16 vCPUs (AMD EPYC).", "Our DFT code, r²SCAN single point with band energies (4 atoms, 486 k-points, bands at 4 k-points): 6 s on 4 vCPUs (Intel Xeon Platinum 8488C).", "Our DFT code, r²SCAN DFPT Γ-point phonons, permittivity and Born charges with their ground state (4 atoms, 600 k-points, 600-point k-mesh for the density and further k-points of its own for the field's response): 44 s on 4 vCPUs (Intel Xeon).", "pydefect, finite-size charge corrections, 27 runs: 2 to 3 s each on 4 vCPUs, summing to 65 s.", "Its runs, timed or not, include those on the perfect crystal, and any on an element, but not those behind its hull of competing phases."]}}